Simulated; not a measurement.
{"formula": "PaHICl", "space_group": "R3m", "property": "band gap", "method": {"name": "HSE06, without phonons or spin–orbit coupling", "program": "dft", "known_error": "We have no test on such magnets, and in our tests on four magnetic dioxides of actinides HSE06 missed the measured gap by 0.3 eV on average."}, "notes": ["HSE06 with spin–orbit coupling isn't set up here for magnets.", "Spin–orbit coupling, which is left out, splits a partly filled f shell, and may change this gap markedly.", "Coordinates of k are in the reciprocal axes of the conventional cell.", "The remaining notes are on the crystal's structure and ground state.", "Few compounds of Pa have been made, so a missing competing phase is likelier than usual.", "A partly filled 5f shell has several states in r²SCAN, and a calculation can end in one that is up to 0.1 eV per atom above the lowest, with another gap and another ranking of the magnetic orders. In our tests, r²SCAN's volumes for metals with moments on uranium, plutonium or americium ran from 6% too small to 15% too large.", "The ground state's moments on protactinium are the spins alone, without the orbital moments that spin–orbit coupling brings. The real moments on protactinium, and their order, may be quite different, and in many such metals they vanish.", "DFT can miss strong correlation in the 5f bands of protactinium, so the real states at the Fermi level may be quite different.", "Without a U, r²SCAN+rVV10 can turn an insulating oxide or halide with moments into a metal.", "r²SCAN+rVV10 can give a metal moments that are too large, or that the real one lacks, and can choose the wrong order."], "caution": "Some of these results are doubtful; see the notes after them.", "structure": {"cell": {"a": 3.899, "c": 21.9}, "sites": [["Pa", "3a", 0, 0, 0], ["H", "3a", 0, 0, 0.3353], ["I", "3a", 0, 0, 0.7699], ["Cl", "3a", 0, 0, 0.5827]], "relaxed_in": "r²SCAN+rVV10", "starting_structure": "a calculated one from the Alexandria database"}, "values": {"band_gap_eV": 0.28, "gap_type": "direct", "valence_top_at": "zone-boundary point k = (0, 0, 1.5)", "conduction_bottom_at": "zone-boundary point k = (0, 0, 1.5)", "least_direct_gap_eV": 0.28, "band_gap_with_spin_orbit_eV": null}, "ground_state": {"method": "r²SCAN+rVV10", "program": "dft", "energy_above_hull_meV_per_atom": 11, "band_gap_eV": 0.0, "band_gap_with_spin_orbit_eV": 0.0, "magnetic_order": "ferromagnetic", "kind_of_order_is_decided_in_this_method": false}, "notes_on_the_results": {"notes": ["Both edges belong to the majority spin.", "The valence bands are as high at Γ, to within 0.01 eV.", "HSE06's state is the lower of two that were found with the d or f orbitals filled differently, by 12 meV per atom.", "The remaining notes are on the crystal's structure and ground state.", "The magnetic order is undecided, since the lowest states are too close to rank with confidence."]}, "run_times": {"this_property": ["HSE06 single point with band energies, 3 runs (4 atoms, 196 k-points, spin-polarised): from 4.2 min (bands at 5 k-points) to 7.1 min (bands at 7 k-points) on 16 vCPUs (Intel Xeon), summing to 17 min.", "PBEsol+U single point, 2 runs (4 atoms, 32 k-points, spin-polarised): 5 to 10 s each on 4 vCPUs (Intel Xeon).", "PBEsol+U search for the lowest filling of the orbitals (4 atoms, 32 k-points, spin-polarised, light settings): 28 s on 4 vCPUs (Intel Xeon).", "Together these used 4.5 vCPU-hours."]}}